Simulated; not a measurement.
{"formula": "KLaO2", "space_group": "R-3m", "property": "electric field gradients and quadrupole couplings", "method": {"name": "r²SCAN", "program": "dft", "known_error": "In our tests on 74 crystals, 83 quadrupole couplings of various elements lay typically 10% from the measured ones, and within 25% four times in five, though small ones can be far off."}, "notes": ["The gradients are for atoms at rest. Vzz is the tensor's principal value of largest size. A coupling is the size of eQVzz/h, for the isotope's tabulated quadrupole moment Q (Stone, IAEA, INDC(NDS)-0833, 2021).", "The remaining notes are on the crystal's structure and ground state.", "The gap in r²SCAN is typically 20 to 30% too narrow, by our tests."], "structure": {"cell": {"a": 3.717, "c": 18.651}, "sites": [["K", "3a", 0, 0, 0], ["La", "3b", 0, 0, 0.5], ["O", "6c", 0, 0, 0.2311]], "relaxed_in": "r²SCAN", "starting_structure": "a measured one from the Crystallography Open Database"}, "values": {"sites": {"K": {"Vzz_1e21_V_per_m2": -2.07, "asymmetry": 0.0, "isotope": "39K", "quadrupole_coupling_size_MHz": 3.01, "highest_NQR_line_MHz": 1.51}, "La": {"Vzz_1e21_V_per_m2": 18.4, "asymmetry": 0.0, "Vzz_axis": "along c", "isotope": "139La", "quadrupole_coupling_size_MHz": 91.7, "highest_NQR_line_MHz": 19.6}, "O": {"Vzz_1e21_V_per_m2": 1.1, "asymmetry": 0.0, "isotope": "17O", "quadrupole_coupling_size_MHz": 0.678, "highest_NQR_line_MHz": 0.204}}}, "ground_state": {"method": "r²SCAN", "program": "dft", "energy_above_hull_meV_per_atom": 0, "magnetic_order": "none"}, "run_times": {"this_property": ["r²SCAN single point with electric field gradients (4 atoms, 500 k-points): 4 s on 4 vCPUs (AMD EPYC)."]}}